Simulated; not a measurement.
{"conductor": "Mo (bcc)", "boundary": "Σ3 (111)[1-10] symmetric tilt boundary", "disorientation_deg": 60.0, "guest": "N", "series": ["The resistance that guests add to the Σ3 (111)[1-10] symmetric tilt boundary of Mo (bcc)", "The resistance that N adds to conductors' grain boundaries"], "method": "Landauer transmission at zero bias between two semi-infinite perfect crystals, from plane-wave PAW DFT in our DFT code, in r²SCAN, PBEsol and LAK (the meta-GGA of Lebeda, Aschebrock and Kümmel), all on one structure. The junction's potential comes from a slab of 54 atoms, with about 15 Å or more of each crystal, k-points that span 38 Å or more, a Gaussian smearing of 0.1 eV and no search for lower electronic states. The program then solved that slab again with Fermi–Dirac occupations at 300 K, on k-points that it chose for an error of 1% in the resistance (885 inequivalent ones in r²SCAN, where the table of runs counts the first run's). Each crystal's potential comes from a bulk run of its own. The plane waves fade out smoothly around 510 eV in r²SCAN, 480 eV in PBEsol and 570 eV in LAK. The conductance per area, G, is averaged over the electrons' energies at 300 K, with the atoms at rest, and is summed over 1,606 inequivalent k-points in r²SCAN, which the program refined. With G₁ and G₂ the perfect crystals' ballistic conductances, the specific resistance is 1/G − (1/G₁ + 1/G₂)/2, a formula that takes the arriving electrons' directions to be randomised. 1 fΩ m² is 10⁻¹⁵ Ω m². Those sizes and methods are of the cell with 5.82 guests per nm². The clean boundary has the same cutoffs, in its own repeat.", "structure_found_by": "The clean boundary is flat, ordered and at 0 K. 2,861 trials on interatomic potentials, ranked by the learned potential PET-MAD, proposed its forms. r²SCAN relaxed the best in a periodic bicrystal, whose boundaries are about 14 Å apart, and this is the lowest that ended soundly, or the simplest that ties with it. It was then set between two perfect crystals at r²SCAN's lattice, which were held at the offset of that bicrystal's grains, and r²SCAN relaxed the 19 Å between them again, in a slab with about 7 Å or more of each. At 1.45 guests per nm², a learned potential proposed the guest's sites, r²SCAN relaxed 7 of them, and the lowest sound one was taken. Each denser cell starts from that site in a smaller repeat, with no new search, so it needn't be the lowest form at its coverage, and whether it would form wasn't calculated. Every cell was relaxed as a bicrystal with guests at one of its two boundaries, whose grains could part and slide, and then between perfect crystals as the clean one was. The guests are an ordered array, and not a random one. The dilute guest had no moment over 0.1 μB, so no cell has spin.", "tests": "On 15 ordered grain boundaries in 11 conductors, 25 Å of each crystal in the slab changed the resistance by at most 0.5%. Relaxing a region about 10 Å thicker around each of those boundaries changed its resistance by at most 2%. As a second code, SIESTA with TBtrans repeated 200 of our smaller ordered boundaries in PBEsol, on the same structures and by the same formula. Of those, 95 had a guest, and 183 were drawn at random. It gave no result on 2 more. Our DFT code's whole resistance differed from SIESTA's by a median 1.3%, and by at most 20%. In seven null tests, in which the guest was the host's own atom in a shaken supercell, the resistance came within 1.5% of the clean boundary's, and our margin for a real change is twice that. Without the refined run, what the guests add in the main method moved by a median 0.2% of the clean boundary's resistance, and by at most 3%, in 51 cells of 19 cases. A null test at copper's coherent twin was then 3.6% off, so without that run the margin is 7% at a boundary that reflects under a tenth.", "lab_check": "We found no usable measurement of what a known amount of an impurity adds to a boundary's resistance. On elemental metals' clean boundaries this method missed its lab check, as in earlier studies, since real polycrystals resisted up to several times as much.", "the_dilute_site": {"about": "In r²SCAN, PBEsol and RPBE, on r²SCAN's structures, scaled to each method's lattice, at a fixed length and at 0 K. A negative energy favours the boundary over the guest's lowest site in the bulk. In 20 tests, twice the area moved such an energy by about 0.04 eV on average (3 to 6% of the mean size), and by 0.2 eV at most. The lab check above isn't of these energies.", "sort": "an added atom", "distance_from_the_boundary's_plane_A": 0.01, "segregation_energy_eV": {"r²SCAN": -2.46, "PBEsol": -2.42, "RPBE": -2.25}}, "by_coverage": [{"guests_per_nm2": 1.45, "guests'_spacing_along_their_rows_and_between_those_A": [8.9, 7.7], "doubts": ["Some of these results are doubtful; see the notes after them."], "results": {"r²SCAN": {"specific_resistance_fOhm_m2": 0.832, "conductance_per_fOhm_m2": 0.6032, "perfect_crystal's_ballistic_conductance_per_fOhm_m2": 1.21, "percent_of_channels_reflected": 50.2, "program's_estimate_of_the_k_sum's_error_in_the_conductance_percent": 0.8}, "PBEsol": {"specific_resistance_fOhm_m2": 0.813, "conductance_per_fOhm_m2": 0.6207, "perfect_crystal's_ballistic_conductance_per_fOhm_m2": 1.25, "percent_of_channels_reflected": 50.4, "program's_estimate_of_the_k_sum's_error_in_the_conductance_percent": 0.8}, "LAK": {"specific_resistance_fOhm_m2": 0.862, "conductance_per_fOhm_m2": 0.5803, "perfect_crystal's_ballistic_conductance_per_fOhm_m2": 1.16, "percent_of_channels_reflected": 50.0, "program's_estimate_of_the_k_sum's_error_in_the_conductance_percent": 0.8}}, "clean_boundary's_specific_resistance_fOhm_m2": {"r²SCAN": 0.784, "PBEsol": 0.77, "LAK": 0.804}, "added_resistance_fOhm_m2": {"r²SCAN": 0.048, "PBEsol": 0.043, "LAK": 0.058}, "added_as_percent_of_the_clean": {"r²SCAN": 6, "PBEsol": 6, "LAK": 7}, "agreement": "All 3 methods with a value have it raise the resistance, by 6% to 7%.", "in_r²SCAN": {"guest's_neighbours_within_1.25_times_its_shortest_bonds_A": {"Mo": [2.11, 2.11, 2.12, 2.12, 2.17, 2.17]}, "widening_over_the_clean_boundary_A": 0.07, "grains'_slide_from_the_start_A": 0.22, "largest_change_in_a_distance_under_3.5_A_from_the_start_A": 0.12, "guest's_Bader_charge_e": -1.5}, "notes_on_the_results": {"doubts": ["In r²SCAN and PBEsol and LAK this cell or the clean one lacks the second, refined self-consistent run, so their difference is less sure."]}}, {"guests_per_nm2": 2.91, "guests'_spacing_along_their_rows_and_between_those_A": [4.5, 7.7], "results": {"r²SCAN": {"specific_resistance_fOhm_m2": 0.8, "conductance_per_fOhm_m2": 0.6149, "perfect_crystal's_ballistic_conductance_per_fOhm_m2": 1.21, "percent_of_channels_reflected": 49.2, "program's_estimate_of_the_k_sum's_error_in_the_conductance_percent": 0.8}, "PBEsol": {"specific_resistance_fOhm_m2": 0.769, "conductance_per_fOhm_m2": 0.6377, "perfect_crystal's_ballistic_conductance_per_fOhm_m2": 1.25, "percent_of_channels_reflected": 49.0, "program's_estimate_of_the_k_sum's_error_in_the_conductance_percent": 0.8}, "LAK": {"specific_resistance_fOhm_m2": 0.846, "conductance_per_fOhm_m2": 0.5864, "perfect_crystal's_ballistic_conductance_per_fOhm_m2": 1.16, "percent_of_channels_reflected": 49.6, "program's_estimate_of_the_k_sum's_error_in_the_conductance_percent": 0.8}}, "clean_boundary's_specific_resistance_fOhm_m2": {"r²SCAN": 0.784, "PBEsol": 0.77, "LAK": 0.804}, "added_resistance_fOhm_m2": {"r²SCAN": 0.016, "PBEsol": -0.001, "LAK": 0.041}, "added_as_percent_of_the_clean": {"r²SCAN": 2, "PBEsol": 0, "LAK": 5}, "agreement": "The change is within our margin of 3% in some of the methods.", "in_r²SCAN": {"guest's_neighbours_within_1.25_times_its_shortest_bonds_A": {"Mo": [2.1, 2.1, 2.12, 2.12, 2.15, 2.2]}, "widening_over_the_clean_boundary_A": 0.11, "grains'_slide_from_the_start_A": 0.3, "largest_change_in_a_distance_under_3.5_A_from_the_start_A": 0.2, "guest's_Bader_charge_e": -1.5}}, {"guests_per_nm2": 5.82, "guests'_spacing_along_their_rows_and_between_those_A": [4.5, 3.9], "results": {"r²SCAN": {"specific_resistance_fOhm_m2": 1.13, "conductance_per_fOhm_m2": 0.5121, "perfect_crystal's_ballistic_conductance_per_fOhm_m2": 1.21, "percent_of_channels_reflected": 57.7, "program's_estimate_of_the_k_sum's_error_in_the_conductance_percent": 0.7}, "PBEsol": {"specific_resistance_fOhm_m2": 1.04, "conductance_per_fOhm_m2": 0.5424, "perfect_crystal's_ballistic_conductance_per_fOhm_m2": 1.25, "percent_of_channels_reflected": 56.6, "program's_estimate_of_the_k_sum's_error_in_the_conductance_percent": 0.7}, "LAK": {"specific_resistance_fOhm_m2": 1.24, "conductance_per_fOhm_m2": 0.4768, "perfect_crystal's_ballistic_conductance_per_fOhm_m2": 1.16, "percent_of_channels_reflected": 59.0, "program's_estimate_of_the_k_sum's_error_in_the_conductance_percent": 0.6}}, "clean_boundary's_specific_resistance_fOhm_m2": {"r²SCAN": 0.784, "PBEsol": 0.77, "LAK": 0.804}, "added_resistance_fOhm_m2": {"r²SCAN": 0.343, "PBEsol": 0.274, "LAK": 0.432}, "added_as_percent_of_the_clean": {"r²SCAN": 44, "PBEsol": 36, "LAK": 54}, "agreement": "All 3 methods with a value have it raise the resistance, by 36% to 54%.", "in_r²SCAN": {"guest's_neighbours_within_1.25_times_its_shortest_bonds_A": {"Mo": [2.09, 2.09, 2.13, 2.13, 2.24, 2.24]}, "widening_over_the_clean_boundary_A": 0.14, "grains'_slide_from_the_start_A": 0.29, "largest_change_in_a_distance_under_3.5_A_from_the_start_A": 0.14, "guest's_Bader_charge_e": -1.52}}], "the_boundary": {"about": "In r²SCAN, for the clean boundary in the periodic bicrystal. A bond joins atoms within 3.8 Å. An atom is disturbed if its neighbours lie, as a root mean square, over a tenth of the shortest bond from their places in either grain.", "lattice_constants_A": [3.151, 3.151, 3.151], "energy_J_m2": 2.026, "excess_volume_A3_per_A2": 0.26, "repeat's_area_A2": 17.2, "the_boundary's_plane_is": "no mirror or glide plane", "disturbed_atoms_per_nm2": 29.1, "net_bonds_missing_per_nm2": 23.3, "shortest_distances_A": {"bicrystal": {"Mo–Mo": 2.44}, "bulk": {"Mo–Mo": 2.73}}}, "structure_at_5.82_guests_per_nm2": {"guest's_place_among_the_atoms_between_counted_from_0": 11, "repeat_in_the_plane_A": [[4.4559, 0.0, 0.0], [2.2279, 3.8589, 0.0]], "lower_crystal": {"fills_the_heights_below_A": 4.238, "vectors_A": [[2.2279, -3.8589, 0.0], [4.4559, 0.0, 0.0], [2.2279, -1.2863, 0.9096]], "atoms_A": [["Mo", 1.104, 0.642, 6.512]]}, "atoms_between_A": [["Mo", 5.559, 3.214, 4.702], ["Mo", 3.331, 1.927, 5.598], ["Mo", 1.104, 0.642, 6.515], ["Mo", 5.559, 3.214, 7.416], ["Mo", 3.334, 1.929, 8.338], ["Mo", 1.111, 0.645, 9.246], ["Mo", 5.566, 3.217, 10.139], ["Mo", 3.329, 1.926, 11.066], ["Mo", 1.122, 0.652, 12.086], ["Mo", 5.554, 3.211, 12.701], ["Mo", 3.447, 1.994, 13.987], ["N", 0.295, 0.173, 13.987], ["Mo", 5.555, 3.21, 15.273], ["Mo", 1.122, 0.651, 15.888], ["Mo", 3.329, 1.925, 16.908], ["Mo", 5.566, 3.217, 17.835], ["Mo", 1.111, 0.645, 18.728], ["Mo", 3.334, 1.928, 19.636], ["Mo", 5.56, 3.213, 20.557], ["Mo", 1.105, 0.641, 21.459], ["Mo", 3.331, 1.927, 22.376], ["Mo", 5.56, 3.213, 23.272]], "upper_crystal": {"fills_the_heights_above_A": 23.736, "vectors_A": [[-2.2279, 3.8589, 0.0], [-4.4559, 0.0, 0.0], [-2.2279, 1.2863, 0.9096]], "atoms_A": [["Mo", 5.56, 3.213, 20.553]]}}, "run_times": ["r²SCAN relaxation between two leads, in our DFT code, 2 runs (37 to 38 atoms): 53 to 57 s each on 16 vCPUs (AMD EPYC).", "r²SCAN relaxation of a bicrystal and its third vector, in our DFT code, 2 runs (120 to 121 atoms): 18 to 23 s each on one H200.", "r²SCAN relaxation between two leads, in our DFT code, 2 runs (75 to 149 atoms): 17 to 23 s each on one H200.", "transmission in our DFT code, with no result as it passed its time limit, 3 runs: 7,204 s each on one H200.", "r²SCAN transmission in our DFT code (213 atoms): 9,671 s on 32 vCPUs (AMD EPYC).", "r²SCAN transmission in our DFT code, 4 runs (53 to 213 atoms): 267 to 522 s each on one H200.", "PBEsol transmission in our DFT code (213 atoms): 8,404 s on 32 vCPUs (AMD EPYC).", "PBEsol transmission in our DFT code, 4 runs (53 to 213 atoms): 226 to 469 s each on one H200.", "LAK transmission in our DFT code, in which at least one calculation stopped for want of memory (213 atoms): 678 s on 32 vCPUs (AMD EPYC).", "LAK transmission in our DFT code, 3 runs (54 to 213 atoms): 272 to 1,205 s each on one H200.", "LAK transmission in our DFT code (53 atoms): 22,974 s on 32 vCPUs (AMD EPYC).", "r²SCAN relaxation of a bicrystal and its third vector, in our DFT code, 4 runs (30 to 61 atoms): 38 to 142 s each on 16 vCPUs (AMD EPYC)."]}